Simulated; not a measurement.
{"formula": "CePdGa5", "space_group": "P4/mmm", "property": "electric field gradients and quadrupole couplings", "method": {"name": "r²SCAN", "program": "our DFT code", "known_error": "In our tests on 74 crystals, none a known magnet or with a U, 83 quadrupole couplings lay typically 10% from the measured ones, but small ones can be far off, and in four salts with nearly degenerate d orbitals Fe's Mössbauer splittings were mostly 1.6 to 3 times too large."}, "notes": ["The gradients are for atoms at rest. Vzz is the tensor's principal value of largest size. A coupling is the size of eQVzz/h, for the isotope's tabulated quadrupole moment Q (Stone, IAEA, INDC(NDS)-0833, 2021). A site's number counts its element's sites in the structure's order.", "Spin–orbit coupling is left out, which can move the gradients at and beside Ce. In our tests it moved some heavy elements' by next to nothing, and Bi's in Bi₂Se₃ by over half.", "The gradient at Pd is what is left of large parts that cancel. In our repeats of gradients over 0.3 × 10²¹ V/m² that passed our other checks, our DFT code's and VASP's sizes differed by over a quarter at 3 of 36 sites of Pd and 12 of 55 of Pt.", "The gradients are those of the magnetic state, whose order, uneven filling of the orbitals or slight distortion can give a site a gradient or an asymmetry that the structure's symmetry forbids. Where it makes a site's atoms differ, the largest is given. An NQR line leaves out the hyperfine field of that order, which would split it.", "The remaining notes are on the crystal's structure and ground state.", "r²SCAN leaves the 4f electron of trivalent Ce at the Fermi level, which can make an insulator a metal. A partly filled 4f shell has several states in r²SCAN, and a calculation can end in one that is up to 0.1 eV per atom above the lowest."], "caution": "Some of these results are doubtful; see the notes after them.", "structure": {"cell": {"a": 4.388, "c": 6.886}, "sites": [["Ce", "1a", 0, 0, 0], ["Pd", "1b", 0, 0, 0.5], ["Ga", "1c", 0.5, 0.5, 0], ["Ga", "4i", 0, 0.5, 0.3016]], "relaxed_in": "r²SCAN", "starting_structure": "a calculated one from the Alexandria database"}, "values": {"sites": {"Ce": {"Vzz_1e21_V_per_m2": null}, "Pd": {"Vzz_1e21_V_per_m2": -2.81, "asymmetry": 0.0, "isotope": "105Pd", "quadrupole_coupling_size_MHz": 44.8, "highest_NQR_line_MHz": 13.4}, "Ga1": {"Vzz_1e21_V_per_m2": 5.47, "asymmetry": 0.0, "Vzz_axis": "along c", "isotope": "69Ga", "quadrupole_coupling_size_MHz": 22.6, "highest_NQR_line_MHz": 11.3}, "Ga2": {"Vzz_1e21_V_per_m2": 12.0, "asymmetry": 0.22, "Vzz_axis": "at right angles to c", "isotope": "69Ga", "quadrupole_coupling_size_MHz": 49.6, "highest_NQR_line_MHz": 25.0}}}, "ground_state": {"method": "r²SCAN", "program": "our DFT code", "energy_above_hull_meV_per_atom": 55, "magnetic_order": "antiferromagnetic"}, "notes_on_the_results": {"notes": ["In 10²¹ V/m², Vzz comes out as −0.71 (asymmetry 0.00) at Ce. That isn't given as a value, since the f shell may be partly filled, and this calculation can't be relied on for which of its orbitals are filled.", "By Löwdin's projections, Ga1's p orbital along the axis of Vzz holds 0.60 electrons, and the two across it 0.68 each on average; Ga2's p orbital along the axis of Vzz holds 0.49 electrons, and the two across it 0.73 each on average. These counts move charge from anions to cations, so they compare only between sites with like neighbours, and to about 0.03 electron. In our tests such counts followed large changes of a gradient, but not always those of about 10%.", "At Pd, a coarser mesh of k-points may change the gradient by up to a quarter, or by 0.04 × 10²¹ V/m² where it is small.", "The remaining notes are on the crystal's structure and ground state.", "Only some starts reach its moments, and DFT often gives such a metal moments that the real one lacks, so this one's may not be real."]}, "run_times": {"this_property": ["Our DFT code, r²SCAN single point with electric field gradients, 2 runs (14 atoms, spin-polarised): 29 s (392 k-points) and 46 s (800 k-points) on 16 vCPUs.", "Our DFT code, r²SCAN single point (14 atoms, 392 k-points, spin-polarised): 47 s on 16 vCPUs (Intel Xeon).", "Together these used 33 vCPU-minutes."]}}